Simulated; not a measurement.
{"formula": "Sr2AgSi", "space_group": "P2_1/m", "property": "optical response and colour of a metal", "method": {"name": "r²SCAN", "program": "dft", "known_error": "In our tests on 21 metals, its reflectance near 633 nm missed the measured one by 4 percentage points in the median, but by 19 to 28 in copper, TiN and AuAl₂, and in an earlier test by 38 in VN."}, "notes": ["The spectrum is that of independent particles, without local fields or spin–orbit coupling. The free electrons' damping isn't calculated, but taken as 0.1 eV. The transitions between bands are smeared by 0.1 eV, and their lifetimes, which would smooth peaks and dips, are left out.", "A reflectance is a flat surface's at normal incidence, and the colour is that of its mirror reflection in daylight. They and ε are means over polarisations. The film is free-standing and has that mean ε, and the sunlight is AM1.5G. The sphere is far smaller than the wavelength, and a value for a range is a mean over photon energy. The dip is the lowest clear local minimum from 390 to 750 nm, and its place is only rough.", "r²SCAN puts the filled d bands of Ag too high, so any transitions from them begin too low, in a true metal by some tenths of an eV.", "The lowest plasmon is taken as the first energy at which ε₁ rises through zero with an ε₂ under 2, or under 5 if that zero is sharp. The strongest peak of energy loss can lie far higher. Over 8 eV ε₁ often grazes zero, so the plasmon can be many eV wide, and another zero could have counted. Its energy hasn't been tested against measurement."], "values": {"unscreened_plasma_energy_of_free_electrons_eV": 2.33, "least_unscreened_plasma_energy_over_polarisations_eV": 1.54, "polarisation_of_plasmon_and_onset": "in the direction in which the crystal conducts best", "lowest_plasmon_eV": 10.85, "interband_onset_eV": null, "reflectance_percent": {"450 nm": 40, "550 nm": 46, "633 nm": 52, "650 nm": 53}, "permittivity_at_633_nm": {"ε1": -2.7, "ε2": 13}, "dip_in_reflectance": {"wavelength_nm": 490, "reflectance_percent": 38}, "interband_ε2": {"0.5 eV": 6.8, "0.75 eV": 9.0, "1 eV": 17, "1.25 eV": 16, "1.5 eV": 20, "2 eV": 12, "3 eV": 8.9, "5 eV": 4.5}, "plasmonic_quality_−ε1/ε2_at_633_nm": 0.21, "colour_CIELAB": {"L*": 74, "a*": 5, "b*": 7, "C*": 9}, "sunlight_absorbed_by_an_opaque_piece_percent": 53, "daylight_through_a_10_nm_film_percent": 41, "width_of_hyperbolic_range_eV": 0.01, "absorption_of_a_small_sphere_in_water_um2_per_um3": {"400 to 700 nm": 24, "700 to 1350 nm": 5.3}, "mean_interband_ε2_from_800_to_2500_nm": 14}, "structure": {"cell": {"a": 6.211, "b": 4.633, "c": 8.878, "beta": 109.16}, "sites": [["Sr", "2e", 0.2066, 0.25, 0.4318], ["Sr", "2e", 0.7154, 0.25, 0.926], ["Ag", "2e", 0.6727, 0.25, 0.2736], ["Si", "2e", 0.1569, 0.25, 0.7852]], "relaxed_in": "r²SCAN", "starting_structure": "a calculated one from the Alexandria database"}, "ground_state": {"method": "r²SCAN", "program": "dft", "energy_above_hull_meV_per_atom": 57, "magnetic_order": "none"}, "notes_on_the_results": {"notes": ["The free electrons' plasma energy is 2.33 eV (3.0 along b, 2.2 along a and 1.5 perpendicular to the ab plane). The plasmon is given for light polarised in the direction in which the crystal conducts best. That polarisation's ε₁ first rises through zero at 0.64 eV, but with an ε₂ of 11 that is too damped to count as a plasmon. The lowest zero that is sharp, or has little loss, is the plasmon at 10.85 eV.", "Up to 8 eV, the mean ε₂ of the transitions between bands has a local peak of 25 at 1.6 eV. For light polarised in the direction in which the crystal conducts best, the ε₂ of the transitions between bands is already over 1 at 0.3 eV, the lowest energy that is looked at, so no onset is given. A clear window, in which it stays under 1 just above the plasmon, is looked for only where the plasmon lies under 5 eV.", "At 633 nm, by axis, ε is −7.9 + 14i at 45° from c, −3.8 + 11i along b and 3.6 + 13i at 26° from a. Depending on the polarisation, the reflectance runs from 43 to 62%, a contrast of 18 points by the unrounded values.", "The absorption of a small sphere of it in water has no strong, clear peak between 0.5 and 5 eV, but rises to 70 μm² per μm³ by 5 eV. The sphere's plasmon needs ε₁ near −3.5 and a small ε₂.", "From 1.66 eV to 3.04 eV, ε₁ is negative for one polarisation and positive for another, and that is the widest of several such stretches. But to count as hyperbolic it has to be larger in size than ε₂ in both, and no such range is 0.05 eV wide. Within that stretch it comes nearest at 1.92 eV, where ε is −8.7 + 16i at 44° from c and 3.8 + 13i at 25° from a."]}, "run_times": {"this_property": ["r²SCAN single point with independent-particle optics (8 atoms, 240 k-points, 120-point k-mesh for the optics, 130 bands, k·p interpolation between the k-points): 88 s on 4 vCPUs (AMD EPYC)."]}}